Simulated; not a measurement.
{"formula": "Rb4U3PuO12", "space_group": "I4/mmm", "property": "relaxed structure and formation energy", "method": {"name": "r²SCAN+U (U = 1 eV on uranium)", "program": "dft", "known_error": "On oxides and halides of Ce and uranium in our tests, it missed measured formation enthalpies by 0.04 eV per atom on average."}, "notes": ["A learned potential took the relaxation's first steps, and DFT finished it. No distortion of lower symmetry was looked for, except any that an order of spins or orbitals brings, so the crystal may be unstable against one.", "The values with spin–orbit coupling rest on a further run, with no atom moved and the spins started along c. All the others leave it out.", "The hull is built from a list of measured and predicted phases of these elements, in the same method. Most of those were relaxed by a learned potential and then loosely by DFT, which in a few left the potential's cell as it was.", "The energies of the metals with a U, and of O₂, F₂ and Cl₂, each have a shift that is fitted to measured formation enthalpies.", "The density takes Pu's mass number as 244.", "A label such as U1 counts that element's sites, in the structure's order.", "Our list of phases has no other structure of this formula, so none was compared.", "A partly filled 5f shell has several states in r²SCAN, and a calculation can end in one that is up to 0.1 eV per atom above the lowest, with another gap and another ranking of the magnetic orders.", "The moments on uranium and plutonium are the spins alone, without the orbital moment, which opposes the spin and is usually as large or larger. The real moments on uranium and plutonium, and their order, may be quite different, or they may vanish.", "Uranium and plutonium have no stable isotopes, so this crystal is radioactive.", "Whether the band gap is direct is left open, since the calculated cell, of 40 atoms, is nearly 8 copies of a smaller one, whose bands it folds together. r²SCAN puts the filled 5f levels of plutonium too high and the empty ones too low, so the real gap may be much wider than r²SCAN's, as it was by 1.5 to 2 eV in our tests of three dioxides.", "The formation energy isn't corrected for spin–orbit coupling.", "With spin–orbit coupling a gap in r²SCAN+U is usually too narrow, so it needn't be nearer the real one than the gap without.", "r²SCAN+U can choose the wrong magnetic order, or give one to a crystal that really has none.", "With a U, an order of the f orbitals can distort a crystal far more than it really does."], "caution": "Some of these results are doubtful; see the notes after them.", "values": {"formation_energy_eV_per_atom": -3.08, "energy_above_hull_meV_per_atom": 35, "band_gap_eV": 1.29, "density_g_per_cm3": 7.59, "volume_Å3_per_atom": 16.32, "magnetic_order": "antiferromagnetic", "kind_of_order_is_decided_in_this_method": true, "net_moment_μB_per_formula_unit": 0.0, "band_gap_with_spin_orbit_eV": 0.96, "dimensions_of_bonding": 3, "is_polar": false, "nearest_neighbours_Å": {"U–O": 2.05, "Pu–O": 2.22, "Rb–O": 3.07}, "neighbours": {"Rb": "12 O at 3.07 Å [RbO₁₂ cuboctahedron]", "U1": "6 O (2 at 2.05 and 4 at 2.11 Å) [UO₆ octahedron]", "U2": "6 O (2 at 2.11, 2 at 2.17 and 2 at 2.22 Å) [UO₆ octahedron]", "Pu": "6 O (4 at 2.22 and 2 at 2.29 Å) [PuO₆ octahedron]", "O1 and O3": "2 U at 2.11 to 2.22 Å (180° apart) and 4 Rb at 3.07 Å", "O2 and O4": "1 U at 2.05 to 2.11 Å, 1 Pu at 2.22 to 2.29 Å and 4 Rb at 3.07 Å"}, "shortest_distances_of_other_pairs_Å": {"Rb–U": 3.76, "Rb–Pu": 3.76}, "lowest_mixture_of_other_formulas": [{"formula": "RbUO3", "space_group": "Pm-3m", "share_of_atoms": 0.5, "formation_energy_eV_per_atom": -3.158, "structure_is_from": "the Materials Project"}, {"formula": "Rb2UO4", "space_group": "I4/mmm", "share_of_atoms": 0.35, "formation_energy_eV_per_atom": -2.81, "structure_is_from": "the Materials Project"}, {"formula": "PuO2", "space_group": "Fm-3m", "share_of_atoms": 0.15, "formation_energy_eV_per_atom": -3.679, "structure_is_from": "the Materials Project"}], "energy_above_that_mixture_meV_per_atom": 35}, "structure": {"cell": {"a": 8.671, "c": 8.68}, "sites": [["Rb", "8f", 0.25, 0.25, 0.25], ["U", "2a", 0, 0, 0], ["U", "4c", 0, 0.5, 0], ["Pu", "2b", 0, 0, 0.5], ["O", "4d", 0, 0.5, 0.25], ["O", "4e", 0, 0, 0.2363], ["O", "8i", 0.2439, 0, 0], ["O", "8j", 0.2437, 0.5, 0]], "relaxed_in": "r²SCAN+U (U = 1 eV on uranium)", "before_relaxation": {"source": "a calculated one from the Alexandria database", "space_group": "Im-3m", "cell": {"a": 8.722}, "sites": [["Rb", "8c", 0.25, 0.25, 0.25], ["U", "6b", 0, 0.5, 0.5], ["Pu", "2a", 0, 0, 0], ["O", "12d", 0.25, 0, 0.5], ["O", "12e", 0.261, 0, 0]]}}, "notes_on_the_results": {"notes": ["The crystal's relaxation began in space group Im-3m with 20 atoms in the primitive cell, and didn't keep that symmetry.", "Through its 6 O, each U shares corners with 4 U (U–O–U 180°) and 2 Pu. Through its 6 O, Pu shares corners with 6 U. That count leaves out Rb.", "The formation energy is relative to bcc Rb, uranium's fitted energy, distorted δ-Pu (not its usual form, antiferromagnetic in r²SCAN, unlike the real metal) and O₂'s fitted energy.", "Occupations of the f shells' natural orbitals, out of 1 for each spin, with U = 1 eV on uranium: U2, majority 1.00, 0.26, 0.22, 0.19, 0.09, 0.08, 0.07 and minority 0.19, 0.17, 0.15, 0.09, 0.08, 0.07, 0.00; U1, majority 0.31, 0.27, 0.26, 0.14 × 2, 0.13, 0.00 and minority 0.30, 0.27, 0.26, 0.16, 0.14, 0.13, 0.00. These 5f orbitals are found without spin–orbit coupling, which would mix them, so the real states are combinations of them.", "The electrons with a U may settle in several states, and this is the lowest that a search found in this cell. The orbitals with a U have less symmetry than the starting structure, and the atoms were free to follow.", "Its band edges weren't searched for again with spin–orbit coupling, so its gap with that may be too wide."]}, "run_times": {"relaxation_and_ground_state": ["The learned potential PET-OMat, first guess at the structure, which DFT may not use (20 atoms): 9 s on 4 vCPUs (Intel Xeon).", "r²SCAN+U single point, 7 runs (20 atoms, spin-polarised): from 52 s to 3.7 min (both of those: 3×3×3 k-mesh) on 4 vCPUs (Intel Xeon), summing to 11 min.", "r²SCAN+U single point, 7 runs (spin-polarised): from 32 s (40 atoms, 3×3×3 k-mesh, light settings) to 9.2 min (40 atoms, 54 k-points) on 16 vCPUs (Intel Xeon), summing to 16 min.", "r²SCAN+U search for the lowest filling of the orbitals, 3 runs (spin-polarised, light settings): from 2.9 min (40 atoms, 4 k-points) to 16 min (20 atoms, 2×2×2 k-mesh) on 4 vCPUs (Intel Xeon), summing to 34 min.", "r²SCAN+U relaxation, 3 runs (spin-polarised): from 46 s (20 atoms, 4×4×4 k-mesh, 5 steps) to 5.2 min (40 atoms, 54 k-points, 5 steps) on 16 vCPUs (Intel Xeon), summing to 9.0 min.", "r²SCAN+U relaxation (40 atoms, 54 k-points, spin-polarised, 5 steps): 5.3 min on 32 vCPUs (AMD EPYC).", "r²SCAN+U single point with band energies, 3 runs (40 atoms, spin-polarised): from 1.7 min (3×3×3 k-mesh, bands at 13 k-points) to 4.5 min (54 k-points, bands at 43 k-points) on 16 vCPUs (Intel Xeon), summing to 9.3 min.", "r²SCAN+U+SOC single point with band energies (40 atoms, 3×3×3 k-mesh, bands at 13 k-points): 32 min on 16 vCPUs (Intel Xeon).", "Together these used 23 vCPU-hours."]}}